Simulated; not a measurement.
{"formula": "VO(SO4)·3H2O", "space_group": "P2_1/c", "property": "orbital make-up of the electronic states", "method": {"name": "r²SCAN+U+rVV10 (U = 1 eV on V), with Löwdin's projections of the states", "program": "our DFT code", "known_error": "In our tests on eleven compounds of Cr to Ni, VASP's U, which acts on other orbitals than our DFT code's, gave the d states 1 to 9 points more of the valence edge, in one made the lowest empty state another band's, and moved the d states' centre up by up to 0.4 eV and the anion's p down by up to 0.6 in the five where those were compared, while another choice of orbitals often changes a share by 10 to 60% of itself."}, "notes": ["Our DFT code projects the states on free atoms' orbitals, made orthogonal by Löwdin's method, and our own script averages over energy, so counts and shares are approximate.", "A shell's centre is the mean energy of the middle 80% of its filled states, over all its element's atoms, and its marks are the means around their 10% and 90% points. Its count includes its share of the bonds, so a formally empty shell has one too.", "What a shell has below the lowest energy that is counted, as in the 2s bands of N, O and F, is left out, so its count can be short.", "Energies are from the valence-band top, and states are counted down to −12 eV. A shell may have gaps between its marks, so its centre is a mean and needn't be a level. Weight in a distant band can pull a mark far out, and the centre too.", "The U lowers the filled states of the shell that it acts on and raises the empty ones, so these figures depend on its size.", "The shares of the highest filled and the lowest empty state are means over any states that are degenerate with them. Those within 0.3 eV can differ, since a flatter band nearby can outweigh that state.", "The rest of the states lies in shells that aren't named, such as most elements' outer s, or in no orbital, as between the atoms. Most metals' empty p shells aren't projected on, so their neighbours' counts and shares take in part of that weight.", "The remaining notes are on the crystal's structure and ground state.", "r²SCAN+U+rVV10 can choose the wrong magnetic order, or give one to a crystal that really has none.", "A U can give moments to a compound with one d electron that really has none, as it does the metal SrVO₃, and VO₂, whose ions really pair."], "caution": "The crystal's structure or ground state is in some doubt; see the notes after the results.", "values": {"filled_shells": {"V 3d": {"electrons_per_atom": 3.0, "centre_eV": -2.89, "lower_mark_eV": -6.4, "upper_mark_eV": -0.1}, "H 1s": {"electrons_per_atom": 0.4, "centre_eV": -8.22, "lower_mark_eV": -9.3, "upper_mark_eV": -5.5}, "S 3p": {"electrons_per_atom": 1.2, "centre_eV": -7.44, "lower_mark_eV": -8.7, "upper_mark_eV": -4.8}, "O 2p": {"electrons_per_atom": 4.9, "centre_eV": -4.41, "lower_mark_eV": -8.4, "upper_mark_eV": -1.9}}, "shares_within_0.3_eV_of_the_valence_band_top_percent": {"V 3d": 78, "O 2p": 19, "H 1s": 1, "the rest": 1}, "shares_within_0.3_eV_of_the_conduction_band_bottom_percent": {"V 3d": 68, "O 2p": 28, "H 1s": 1, "the rest": 4}, "shares_of_the_highest_filled_state_percent": {"V 3d": 74, "O 2p": 25, "H 1s": 1, "the rest": 1}, "shares_of_the_lowest_empty_state_percent": {"V 3d": 67, "O 2p": 26, "H 1s": 2, "the rest": 4}, "other_spins_edge_below_the_valence_band_top_eV": 1.59, "other_spins_edge_above_the_conduction_band_bottom_eV": 0.73, "top_and_bottom_have_opposite_spins": false}, "structure": {"cell": {"a": 7.283, "b": 7.296, "c": 12.02, "beta": 108.91}, "sites": [["V", "4e", 0.1937, 0.2217, 0.1257], ["H", "4e", 0.0272, 0.0134, 0.3774], ["H", "4e", 0.1489, 0.5237, 0.2431], ["H", "4e", 0.3135, 0.5156, 0.0209], ["H", "4e", 0.3279, 0.1544, 0.4449], ["H", "4e", 0.4325, 0.7583, 0.3239], ["H", "4e", 0.4831, 0.7136, 0.7074], ["S", "4e", 0.261, 0.6403, 0.488], ["O", "4e", 0.0688, 0.6955, 0.4961], ["O", "4e", 0.1035, 0.0335, 0.6649], ["O", "4e", 0.1783, 0.0942, 0.2287], ["O", "4e", 0.2449, 0.096, 0.4836], ["O", "4e", 0.2612, 0.6492, 0.3664], ["O", "4e", 0.3058, 0.049, 0.0339], ["O", "4e", 0.4088, 0.7334, 0.0634], ["O", "4e", 0.4699, 0.1877, 0.7073]], "relaxed_in": "r²SCAN+U+rVV10 (U = 1 eV on V)", "starting_structure": "a measured one from the Crystallography Open Database"}, "ground_state": {"method": "r²SCAN+U+rVV10", "program": "our DFT code", "energy_above_hull_meV_per_atom": 2, "magnetic_order": "ferromagnetic", "kind_of_order_is_decided_in_this_method": false}, "notes_on_the_results": {"notes": ["The remaining notes are on the crystal's structure and ground state.", "The magnetic order is undecided, since the lowest states are too close to rank with confidence.", "The electrons with a U may settle in several states, and this is the lowest that a search found in this cell."]}, "run_times": {"this_property": ["Our DFT code, r²SCAN+U+rVV10 single point with density of states (64 atoms, 48 k-points, 320-point k-mesh for the density of states, spin-polarised): 8.8 min on 16 vCPUs (Intel Xeon)."]}}